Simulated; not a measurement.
{"formula": "Y5Ru4Ga", "space_group": "P4/mmm", "property": "Bader charges", "method": {"name": "r²SCAN, with Bader's analysis of the density", "program": "our DFT code", "known_error": "In our tests on over 100 crystals, our DFT code's and VASP's mean charges of an element differed by 0.01 e in the median, and by about 0.3 e at most, in perchlorates, where our DFT code's match a calculation with all the electrons."}, "notes": ["Sites are numbered by element in the order of the structure's list, and are given only where an element's atoms differ by 0.05 e or more.", "A Bader charge is not an oxidation state: in a salt it's usually smaller, and in an alloy it also counts how the atoms share the space.", "Our own script averages the atoms' charges, and gives any maximum of the density on a bond between two like atoms of a non-metal or metalloid to those atoms.", "Electrons between the atoms, as in an electride, count as an atom's unless the density has a maximum there."], "structure": {"cell": {"a": 3.428, "c": 17.21}, "sites": [["Y", "1a", 0, 0, 0], ["Y", "2g", 0, 0, 0.1953], ["Y", "2g", 0, 0, 0.3891], ["Ru", "2h", 0.5, 0.5, 0.0989], ["Ru", "2h", 0.5, 0.5, 0.2968], ["Ga", "1d", 0.5, 0.5, 0.5]], "relaxed_in": "r²SCAN", "starting_structure": "a calculated one from the Alexandria database"}, "values": {"mean_charges_e": {"Y": 1.51, "Ru": -1.59, "Ga": -1.18}, "charges_of_unlike_sites_e": {"Ru1": -1.54, "Ru2": -1.64}, "mean_basin_volumes_Å3": {"Y": 14.8, "Ru": 25.5, "Ga": 26.2}}, "ground_state": {"method": "r²SCAN", "program": "our DFT code", "energy_above_hull_meV_per_atom": 38, "magnetic_order": "none"}, "run_times": {"this_property": ["Our DFT code, r²SCAN single point with Bader charges (10 atoms, 400 k-points): 28 s on 4 vCPUs (AMD EPYC)."]}}